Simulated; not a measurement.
{"material": "amorphous Ag₂₃Sb₂₃Se₂₇Te₂₇", "nominal_atomic_percent": {"Ag": 23.0, "Sb": 23.0, "Se": 27.0, "Te": 27.0}, "how_its_cells_were_made": "The learned potential PET-MAD-S 1.6 cooled 6 melts of about 100 atoms (starting temperature 900 to 1200 K) at 7.4 to 9.3 K/ps, under 1 GPa and with its pressure corrected to DFT's, to 45% of their starting temperature, and then to 300 K in a few ps. VASP, in r²SCAN+rVV10 without spin, then relaxed each glass's atoms and volume at 0 K. The melts were cooled under a load, which was chosen to bring six trial glasses near their measured densities. So fast a quench leaves more disorder than a real glass has, and the composition may really crystallise or unmix.", "cell": "Number 1 of 6. One cell's values scatter about the glass's.", "atoms_in_the_cell": {"Ag": 23, "Sb": 23, "Se": 27, "Te": 27}, "structure": {"method": "A learned potential's quench, last relaxed in r²SCAN+rVV10 by our DFT code.", "cubic_cell_side_angstrom": 14.148, "positions_angstrom": {"Ag": [[12.74, 2.47, 3.65], [4.34, 12.17, 13.94], [6.78, 4.4, 13.06], [2.22, 10.6, 4.08], [14.04, 4.46, 11.2], [11.08, 10.8, 1.19], [10.19, 6.05, 4.69], [0.33, 6.55, 5.0], [3.44, 0.87, 1.61], [12.5, 10.21, 3.63], [12.18, 4.31, 5.9], [8.98, 4.35, 9.74], [13.87, 5.31, 0.07], [4.45, 12.98, 8.25], [12.57, 14.04, 11.15], [3.02, 6.42, 8.79], [4.92, 9.06, 8.3], [12.47, 11.2, 11.37], [1.81, 2.82, 0.34], [12.32, 13.04, 13.89], [11.0, 7.28, 2.19], [9.61, 6.01, 7.57], [14.01, 11.11, 1.19]], "Sb": [[6.49, 11.88, 3.17], [3.21, 9.52, 0.48], [1.23, 1.22, 7.77], [11.16, 7.34, 11.84], [3.95, 4.33, 13.18], [1.86, 8.36, 10.63], [9.4, 0.4, 1.5], [2.46, 4.38, 3.61], [7.31, 8.04, 10.5], [6.36, 5.75, 3.28], [8.06, 13.67, 6.21], [12.58, 6.98, 8.36], [10.46, 3.18, 13.31], [4.78, 2.98, 8.85], [2.16, 12.66, 12.29], [12.15, 12.59, 7.45], [6.79, 0.59, 12.92], [5.2, 10.89, 11.59], [4.34, 1.41, 5.15], [0.42, 13.51, 4.3], [7.6, 10.03, 7.33], [7.42, 8.44, 0.41], [12.09, 2.18, 8.8]], "Se": [[3.48, 10.73, 9.66], [7.38, 0.23, 3.77], [8.19, 4.26, 4.39], [5.7, 6.63, 8.93], [6.24, 1.81, 6.91], [0.81, 13.27, 0.29], [8.57, 6.15, 11.73], [13.42, 8.65, 1.62], [2.25, 5.44, 0.79], [5.96, 12.14, 6.29], [10.51, 2.65, 2.12], [11.93, 10.37, 8.93], [2.92, 3.37, 6.13], [14.12, 11.21, 5.4], [2.19, 7.57, 6.59], [2.45, 13.66, 6.25], [6.37, 12.94, 10.27], [14.1, 6.94, 11.96], [13.13, 0.98, 5.81], [11.31, 5.96, 14.02], [7.64, 5.85, 0.98], [1.27, 2.18, 2.9], [9.27, 8.28, 8.8], [3.37, 0.89, 9.5], [10.62, 0.03, 9.09], [7.38, 2.18, 0.72], [11.46, 3.88, 10.81]], "Te": [[6.9, 2.79, 10.75], [4.88, 3.19, 2.64], [9.12, 9.24, 2.55], [12.69, 5.24, 3.33], [0.29, 1.86, 12.02], [6.87, 5.44, 6.63], [4.15, 7.81, 12.59], [11.73, 12.97, 2.76], [3.77, 12.51, 2.67], [0.18, 9.24, 8.13], [7.14, 12.08, 0.34], [5.3, 8.81, 2.27], [4.02, 9.12, 5.66], [0.27, 13.02, 9.24], [7.86, 7.74, 5.03], [2.6, 4.45, 10.68], [9.67, 11.23, 5.73], [8.39, 11.47, 9.78], [3.93, 1.22, 13.05], [13.0, 2.47, 0.19], [11.98, 7.92, 5.68], [10.01, 3.27, 7.26], [10.18, 0.21, 12.69], [1.6, 8.2, 2.62], [0.7, 10.21, 12.46], [10.48, 9.94, 12.83], [0.17, 4.92, 7.71]]}}, "density": {"method": "The volume that VASP's r²SCAN+rVV10 gave after the learned potential's quench.", "known_error": "It was about 4% under the measured density in 32 chalcogenide glasses and films.", "g_per_cm3": 6.37}, "thermal_conductivity": {"method": "Calculated by the harmonic theory of Allen and Feldman, in r²SCAN+rVV10 without spin, by our plane-wave PAW DFT code. That relaxed the cell's atoms again at its volume, to 0.003 eV/Å, and found its force constants by perturbation theory, at 420 eV and Γ. They were interpolated to 4×4×4 wavevectors. The long-ranged forces of the Born charges are left out in this cell, where the filled and empty levels at that k-point, which may be a defect's, lie within 0.5 eV, and the levels there are smeared by 0.05 eV. A mode's diffusivity sums its couplings to the others by the heat flux, and we gave that sum's delta function a Gaussian's standard deviation of 0.3 meV, which is four spacings of the lower half of the modes. The modes have Bose–Einstein statistics, and the structure is frozen at every temperature. Anharmonicity, the long free paths of sound waves, any electrons' heat and a film's interfaces are left out.", "known_error": "It usually reads low, and it failed its check on changes. For about 35 chalcogenide glasses and films at room temperature, it gave a median of about 0.75 of the measured value, and 0.6 to 1.15 for eight in ten. Most bulk selenides read about 0.7, as did Ge₂Sb₂Te₅, the best-measured film, while one laboratory's films and two Te-rich glasses mostly read high. It followed the changes among bulk Ge–Ga–Se glasses, but among like tellurides it did worse than assuming none. Other temperatures are unchecked, and many such glasses soften or crystallise below 600 K.", "at_300_k_w_per_m_k": 0.193, "along_x_y_and_z_at_300_k_w_per_m_k": [0.189, 0.182, 0.208], "by_temperature_w_per_m_k": {"100 K": 0.178, "150 K": 0.187, "200 K": 0.191, "250 K": 0.192, "300 K": 0.193, "400 K": 0.194, "500 K": 0.195, "600 K": 0.195}}, "run_times": ["r²SCAN+rVV10 relaxation, perturbation theory and Allen–Feldman sums in our DFT code (100 atoms): 3,773 s on 16 vCPUs (AMD EPYC)."]}